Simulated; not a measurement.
{"material": "amorphous Ti₀.₇Ga₀.₃O₁.₃₅N₀.₃₄ on 4H-SiC", "family": "amorphous insulators on GaN and silicon carbide", "design": {"channel": "4H-SiC", "host": "Ti", "guest": "Ga", "share": 0.3, "nitrogen": 0.2}, "what": "one periodic stack of amorphous Ti₀.₇Ga₀.₃O₁.₃₅N₀.₃₄ and 4H-SiC(0001), with two interfaces", "formula": "Ga12Ti28C120H24N16O62Si120", "method": "Quenched from the melt with the learned potential PET-MAD, and partly relaxed in r²SCAN with the channel's inner planes held. The barriers use this stack's line-up, HSE06 edges for the channel, and dielectric-dependent PBE0 edges for the vibrating glass. The channel is two mirrored halves, whose backs are capped with hydrogen and face each other across a gap.", "check_against_measurements": {"summary": "Barriers for holes were compared with 18 photoemission values from three groups, mostly of simple oxides on GaN. A change of insulator within one group's values was 0.63 eV off, against 1.03 eV for predicting no change, but among the metal oxides alone it was hardly better than predicting no change. Barriers for electrons failed the same check (1.6 eV off, no better than no change), and oxynitrides, the interface's own dipole and the other properties are unchecked.", "properties": {"barrier for holes": {"bar": "missed, with an error in a change of 0.63 eV, where 0.5 was allowed and predicting no change gives 1.03", "least_change_taken_as_resolved": "0.65 eV"}}, "failed": {"barrier for electrons": "an error in a change of 1.63 eV, against a bar of 0.50 and 1.60 for predicting no change"}}, "known_limit": "Against 12 measured cases on GaN and SiC, ten of this method's conduction edges were within about 0.8 eV, as often high as low. MgO's was about 3 eV too low, and that of an oxide of Al and Ti 1.5 eV too high. So a change in the barrier for electrons between insulators was no better than predicting none.", "caveats": ["By our own rule, a cell is partly crystallised if its cations' strongest Bragg peak is over half a perfect crystal's. Glassy ones have 0.15 to 0.4 of it, and some lie between.", "The hybrid's gaps of these glasses can miss those of real films by about 2 eV either way. Silica's is 9.9 eV against a measured 8.9 (Afanas'ev and Stesmans, 2000), and MgO's barriers on GaN are 2.3 eV for holes and 0.1 for electrons, against a measured 1.2 and 2.8 (Supardan and colleagues, 2019)."], "quench_ps": 13.8, "partly_crystallised": false, "strongest_bragg_peak_of_the_cations": 0.352, "barriers_ev": {"electrons": -0.501, "holes": 1.279}, "r2scan_gap_at_one_k_point_ev": 1.483, "largest_force_left_ev_angstrom": 0.118, "structure_from_learned_potential": {"lattice_angstrom": [[9.228, 5.328, 0.0], [-9.228, 5.328, 0.0], [0.0, 0.0, 45.263]], "sites_fractional": [["Si", 0.0003, 0.4998, 0.6053], ["Si", 0.1616, 0.8327, 0.6053], ["Si", 0.9995, 0.0015, 0.6056], ["Si", 0.1686, 0.3327, 0.6061], ["Si", 0.3313, 0.6704, 0.6049], ["Si", 0.3302, 0.1674, 0.6061], ["Si", 0.5005, 0.5047, 0.6057], ["Si", 0.6641, 0.8362, 0.6064], ["Si", 0.4981, 0.0008, 0.605], ["Si", 0.6661, 0.3345, 0.6061], ["Si", 0.8299, 0.6709, 0.6065], ["Si", 0.8345, 0.1684, 0.6052], ["C", 0.1642, 0.6676, 0.5911], ["C", 0.331, 0.9995, 0.5919], ["C", 0.1652, 0.1659, 0.5912], ["C", 0.3333, 0.5033, 0.5921], ["C", 0.4992, 0.8355, 0.5914], ["C", 0.4993, 0.3358, 0.5921], ["C", 0.666, 0.6706, 0.5916], ["C", 0.8322, 0.0004, 0.592], ["C", 0.6663, 0.1673, 0.5917], ["C", 0.8332, 0.5033, 0.5931], ["C", 0.9972, 0.8344, 0.5916], ["C", 0.0006, 0.3345, 0.5914], ["Si", 0.1662, 0.6667, 0.5497], ["Si", 0.3328, 0.9998, 0.5501], ["Si", 0.1664, 0.1664, 0.5499], ["Si", 0.3334, 0.5005, 0.5502], ["Si", 0.5001, 0.8337, 0.5498], ["Si", 0.4997, 0.3338, 0.5503], ["Si", 0.6667, 0.6675, 0.5501], ["Si", 0.8332, 0.9999, 0.5501], ["Si", 0.6665, 0.1667, 0.55], ["Si", 0.8331, 0.5007, 0.5505], ["Si", 0.9994, 0.8335, 0.55], ["Si", 0.0001, 0.3335, 0.55], ["C", 0.1667, 0.5, 0.536], ["C", 0.3333, 0.8333, 0.536], ["C", 0.1667, 1.0, 0.536], ["C", 0.3333, 0.3333, 0.536], ["C", 0.5, 0.6667, 0.536], ["C", 0.5, 0.1667, 0.536], ["C", 0.6667, 0.5, 0.536], ["C", 0.8333, 0.8333, 0.536], ["C", 0.6667, 1.0, 0.536], ["C", 0.8333, 0.3333, 0.536], ["C", 0.0, 0.6667, 0.536], ["C", 0.0, 0.1667, 0.536], ["Si", 0.1667, 0.5, 0.4942], ["Si", 0.3333, 0.8333, 0.4942], ["Si", 0.1667, 1.0, 0.4942], ["Si", 0.3333, 0.3333, 0.4942], ["Si", 0.5, 0.6667, 0.4942], ["Si", 0.5, 0.1667, 0.4942], ["Si", 0.6667, 0.5, 0.4942], ["Si", 0.8333, 0.8333, 0.4942], ["Si", 0.6667, 1.0, 0.4942], ["Si", 0.8333, 0.3333, 0.4942], ["Si", 0.0, 0.6667, 0.4942], ["Si", 0.0, 0.1667, 0.4942], ["C", 0.1667, 0.6667, 0.4803], ["C", 0.3333, 0.0, 0.4803], ["C", 0.1667, 0.1667, 0.4803], ["C", 0.3333, 0.5, 0.4803], ["C", 0.5, 0.8333, 0.4803], ["C", 0.5, 0.3333, 0.4803], ["C", 0.6667, 0.6667, 0.4803], ["C", 0.8333, 0.0, 0.4803], ["C", 0.6667, 0.1667, 0.4803], ["C", 0.8333, 0.5, 0.4803], ["C", 0.0, 0.8333, 0.4803], ["C", 0.0, 0.3333, 0.4803], ["Si", 0.1667, 0.6667, 0.4386], ["Si", 0.3333, 0.0, 0.4386], ["Si", 0.1667, 0.1667, 0.4386], ["Si", 0.3333, 0.5, 0.4386], ["Si", 0.5, 0.8333, 0.4386], ["Si", 0.5, 0.3333, 0.4386], ["Si", 0.6667, 0.6667, 0.4386], ["Si", 0.8333, 0.0, 0.4386], ["Si", 0.6667, 0.1667, 0.4386], ["Si", 0.8333, 0.5, 0.4386], ["Si", 0.0, 0.8333, 0.4386], ["Si", 0.0, 0.3333, 0.4386], ["C", 1.0, 0.5, 0.4248], ["C", 0.1667, 0.8333, 0.4248], ["C", 0.0, 0.0, 0.4248], ["C", 0.1667, 0.3333, 0.4248], ["C", 0.3333, 0.6667, 0.4248], ["C", 0.3333, 0.1667, 0.4248], ["C", 0.5, 0.5, 0.4248], ["C", 0.6667, 0.8333, 0.4248], ["C", 0.5, 1.0, 0.4248], ["C", 0.6667, 0.3333, 0.4248], ["C", 0.8333, 0.6667, 0.4248], ["C", 0.8333, 0.1667, 0.4248], ["Si", 1.0, 0.5, 0.3829], ["Si", 0.1667, 0.8333, 0.3829], ["Si", 0.0, 0.0, 0.3829], ["Si", 0.1667, 0.3333, 0.3829], ["Si", 0.3333, 0.6667, 0.3829], ["Si", 0.3333, 0.1667, 0.3829], ["Si", 0.5, 0.5, 0.3829], ["Si", 0.6667, 0.8333, 0.3829], ["Si", 0.5, 1.0, 0.3829], ["Si", 0.6667, 0.3333, 0.3829], ["Si", 0.8333, 0.6667, 0.3829], ["Si", 0.8333, 0.1667, 0.3829], ["C", 0.1667, 0.6667, 0.369], ["C", 0.3333, 0.0, 0.369], ["C", 0.1667, 0.1667, 0.369], ["C", 0.3333, 0.5, 0.369], ["C", 0.5, 0.8333, 0.369], ["C", 0.5, 0.3333, 0.369], ["C", 0.6667, 0.6667, 0.369], ["C", 0.8333, 0.0, 0.369], ["C", 0.6667, 0.1667, 0.369], ["C", 0.8333, 0.5, 0.369], ["C", 0.0, 0.8333, 0.369], ["C", 0.0, 0.3333, 0.369], ["H", 0.1667, 0.6667, 0.3454], ["H", 0.3333, 0.0, 0.3454], ["H", 0.1667, 0.1667, 0.3454], ["H", 0.3333, 0.5, 0.3454], ["H", 0.5, 0.8333, 0.3454], ["H", 0.5, 0.3333, 0.3454], ["H", 0.6667, 0.6667, 0.3454], ["H", 0.8333, 0.0, 0.3454], ["H", 0.6667, 0.1667, 0.3454], ["H", 0.8333, 0.5, 0.3454], ["H", 0.0, 0.8333, 0.3454], ["H", 0.0, 0.3333, 0.3454], ["Si", 0.0002, 0.5034, 0.9997], ["Si", 0.1678, 0.838, 0.9985], ["Si", 0.0026, 0.0046, 1.0], ["Si", 0.1666, 0.3362, 0.002], ["Si", 0.3322, 0.6679, 0.0002], ["Si", 0.334, 0.1724, 0.0007], ["Si", 0.5011, 0.506, 0.0005], ["Si", 0.6668, 0.8368, 0.999], ["Si", 0.5003, 0.0031, 0.9999], ["Si", 0.6641, 0.3331, 0.9995], ["Si", 0.8362, 0.6687, 0.9999], ["Si", 0.8339, 0.1682, 0.0005], ["C", 0.1668, 0.6704, 0.0135], ["C", 0.3341, 0.0043, 0.0133], ["C", 0.1674, 0.1692, 0.0148], ["C", 0.3339, 0.5032, 0.0147], ["C", 0.4991, 0.8354, 0.0136], ["C", 0.5003, 0.3379, 0.0139], ["C", 0.6689, 0.6708, 0.0131], ["C", 0.8344, 0.0017, 0.0135], ["C", 0.6674, 0.168, 0.0138], ["C", 0.8322, 0.4998, 0.0134], ["C", 0.0017, 0.8374, 0.0135], ["C", 0.9989, 0.3362, 0.014], ["Si", 0.1667, 0.6676, 0.0554], ["Si", 0.3332, 0.0004, 0.0554], ["Si", 0.1668, 0.1667, 0.0561], ["Si", 0.3336, 0.5007, 0.056], ["Si", 0.4998, 0.8337, 0.0554], ["Si", 0.5001, 0.3342, 0.0556], ["Si", 0.6672, 0.6676, 0.0553], ["Si", 0.8334, 0.9999, 0.0555], ["Si", 0.6668, 0.1668, 0.0556], ["Si", 0.8331, 0.4997, 0.0553], ["Si", 0.0005, 0.8342, 0.0553], ["Si", 0.9994, 0.3339, 0.0558], ["C", 0.1667, 0.5, 0.0694], ["C", 0.3333, 0.8333, 0.0694], ["C", 0.1667, 1.0, 0.0694], ["C", 0.3333, 0.3333, 0.0694], ["C", 0.5, 0.6667, 0.0694], ["C", 0.5, 0.1667, 0.0694], ["C", 0.6667, 0.5, 0.0694], ["C", 0.8333, 0.8333, 0.0694], ["C", 0.6667, 1.0, 0.0694], ["C", 0.8333, 0.3333, 0.0694], ["C", 0.0, 0.6667, 0.0694], ["C", 0.0, 0.1667, 0.0694], ["Si", 0.1667, 0.5, 0.1113], ["Si", 0.3333, 0.8333, 0.1113], ["Si", 0.1667, 1.0, 0.1113], ["Si", 0.3333, 0.3333, 0.1113], ["Si", 0.5, 0.6667, 0.1113], ["Si", 0.5, 0.1667, 0.1113], ["Si", 0.6667, 0.5, 0.1113], ["Si", 0.8333, 0.8333, 0.1113], ["Si", 0.6667, 1.0, 0.1113], ["Si", 0.8333, 0.3333, 0.1113], ["Si", 0.0, 0.6667, 0.1113], ["Si", 0.0, 0.1667, 0.1113], ["C", 0.1667, 0.6667, 0.1252], ["C", 0.3333, 0.0, 0.1252], ["C", 0.1667, 0.1667, 0.1252], ["C", 0.3333, 0.5, 0.1252], ["C", 0.5, 0.8333, 0.1252], ["C", 0.5, 0.3333, 0.1252], ["C", 0.6667, 0.6667, 0.1252], ["C", 0.8333, 0.0, 0.1252], ["C", 0.6667, 0.1667, 0.1252], ["C", 0.8333, 0.5, 0.1252], ["C", 0.0, 0.8333, 0.1252], ["C", 0.0, 0.3333, 0.1252], ["Si", 0.1667, 0.6667, 0.1669], ["Si", 0.3333, 0.0, 0.1669], ["Si", 0.1667, 0.1667, 0.1669], ["Si", 0.3333, 0.5, 0.1669], ["Si", 0.5, 0.8333, 0.1669], ["Si", 0.5, 0.3333, 0.1669], ["Si", 0.6667, 0.6667, 0.1669], ["Si", 0.8333, 0.0, 0.1669], ["Si", 0.6667, 0.1667, 0.1669], ["Si", 0.8333, 0.5, 0.1669], ["Si", 0.0, 0.8333, 0.1669], ["Si", 0.0, 0.3333, 0.1669], ["C", 1.0, 0.5, 0.1807], ["C", 0.1667, 0.8333, 0.1807], ["C", 0.0, 0.0, 0.1807], ["C", 0.1667, 0.3333, 0.1807], ["C", 0.3333, 0.6667, 0.1807], ["C", 0.3333, 0.1667, 0.1807], ["C", 0.5, 0.5, 0.1807], ["C", 0.6667, 0.8333, 0.1807], ["C", 0.5, 1.0, 0.1807], ["C", 0.6667, 0.3333, 0.1807], ["C", 0.8333, 0.6667, 0.1807], ["C", 0.8333, 0.1667, 0.1807], ["Si", 1.0, 0.5, 0.2225], ["Si", 0.1667, 0.8333, 0.2225], ["Si", 0.0, 0.0, 0.2225], ["Si", 0.1667, 0.3333, 0.2225], ["Si", 0.3333, 0.6667, 0.2225], ["Si", 0.3333, 0.1667, 0.2225], ["Si", 0.5, 0.5, 0.2225], ["Si", 0.6667, 0.8333, 0.2225], ["Si", 0.5, 1.0, 0.2225], ["Si", 0.6667, 0.3333, 0.2225], ["Si", 0.8333, 0.6667, 0.2225], ["Si", 0.8333, 0.1667, 0.2225], ["C", 0.1667, 0.6667, 0.2364], ["C", 0.3333, 0.0, 0.2364], ["C", 0.1667, 0.1667, 0.2364], ["C", 0.3333, 0.5, 0.2364], ["C", 0.5, 0.8333, 0.2364], ["C", 0.5, 0.3333, 0.2364], ["C", 0.6667, 0.6667, 0.2364], ["C", 0.8333, 0.0, 0.2364], ["C", 0.6667, 0.1667, 0.2364], ["C", 0.8333, 0.5, 0.2364], ["C", 0.0, 0.8333, 0.2364], ["C", 0.0, 0.3333, 0.2364], ["H", 0.1667, 0.6667, 0.2601], ["H", 0.3333, 0.0, 0.2601], ["H", 0.1667, 0.1667, 0.2601], ["H", 0.3333, 0.5, 0.2601], ["H", 0.5, 0.8333, 0.2601], ["H", 0.5, 0.3333, 0.2601], ["H", 0.6667, 0.6667, 0.2601], ["H", 0.8333, 0.0, 0.2601], ["H", 0.6667, 0.1667, 0.2601], ["H", 0.8333, 0.5, 0.2601], ["H", 0.0, 0.8333, 0.2601], ["H", 0.0, 0.3333, 0.2601], ["O", 0.8487, 0.171, 0.6415], ["Ti", 0.8371, 0.8559, 0.8998], ["O", 0.3177, 0.8042, 0.6901], ["O", 0.0152, 0.4976, 0.6419], ["O", 0.0451, 0.341, 0.9138], ["N", 0.1593, 0.3301, 0.9643], ["O", 0.5195, 0.5333, 0.6417], ["Ti", 0.5228, 0.1834, 0.9345], ["N", 0.3052, 0.0461, 0.7629], ["Ti", 0.6336, 0.6639, 0.6694], ["N", 0.8493, 0.9034, 0.8605], ["N", 0.6505, 0.8365, 0.9614], ["Ga", 0.6592, 0.9976, 0.9372], ["O", 0.838, 0.3638, 0.7063], ["N", 0.1658, 0.8432, 0.9605], ["N", 0.6668, 0.0182, 0.6897], ["O", 0.6623, 0.6855, 0.911], ["Ti", 0.1629, 0.5225, 0.9361], ["O", 0.5581, 0.778, 0.8307], ["Ti", 0.1836, 0.3254, 0.8889], ["Ti", 0.5094, 0.8596, 0.6697], ["O", 0.5199, 0.3884, 0.7521], ["O", 0.6853, 0.356, 0.8038], ["Ga", 0.1695, 0.0079, 0.9378], ["O", 0.1746, 0.1843, 0.9167], ["Ti", 0.2633, 0.0956, 0.8017], ["Ti", 0.519, 0.6909, 0.9362], ["O", 0.5113, 0.9815, 0.799], ["Ti", 0.1182, 0.4082, 0.8361], ["O", 0.9401, 0.6918, 0.8542], ["N", 0.2814, 0.486, 0.7446], ["Ga", 0.8523, 0.0874, 0.8656], ["O", 0.391, 0.7987, 0.7461], ["O", 0.8292, 0.0255, 0.9108], ["O", 0.3282, 0.6965, 0.6409], ["O", 0.5274, 0.213, 0.698], ["O", 0.4925, 0.34, 0.9158], ["O", 0.3263, 0.4946, 0.9186], ["O", 0.1033, 0.5912, 0.7384], ["O", 0.2656, 0.5262, 0.8043], ["Ti", 0.3146, 0.6456, 0.7203], ["Ti", 0.172, 0.6772, 0.6665], ["Ga", 0.3443, 0.3513, 0.9427], ["O", 0.0115, 0.5149, 0.9631], ["O", 0.4951, 0.0042, 0.642], ["O", 0.3274, 0.6582, 0.9636], ["Ti", 0.6539, 0.9644, 0.8167], ["N", 0.148, 0.6626, 0.9161], ["Ga", 0.9158, 0.8222, 0.8318], ["O", 0.2074, 0.2403, 0.7938], ["O", 0.0185, 0.0268, 0.9632], ["O", 0.8374, 0.5621, 0.9081], ["O", 0.2925, 0.462, 0.8584], ["O", 0.0023, 0.3041, 0.7511], ["Ti", 0.1197, 0.2841, 0.7216], ["Ti", 0.9989, 0.1763, 0.7807], ["O", 0.9989, 0.9961, 0.6427], ["O", 0.0024, 0.8577, 0.9158], ["Ti", 0.9038, 0.5319, 0.8709], ["Ti", 0.8245, 0.0218, 0.6713], ["O", 0.028, 0.8267, 0.7461], ["Ga", 0.495, 0.1748, 0.6576], ["O", 0.6432, 0.3131, 0.964], ["O", 0.6617, 0.3223, 0.6417], ["O", 0.5032, 0.0103, 0.9634], ["N", 0.6548, 0.8453, 0.645], ["O", 0.0908, 0.9424, 0.812], ["N", 0.0464, 0.2337, 0.8603], ["Ga", 0.3144, 0.8429, 0.9316], ["O", 0.4163, 0.1591, 0.8282], ["Ti", 0.6348, 0.4839, 0.8921], ["O", 0.0027, 0.3315, 0.8022], ["Ti", 0.9901, 0.683, 0.9363], ["O", 0.8402, 0.1585, 0.9636], ["N", 0.704, 0.1068, 0.8455], ["O", 0.1596, 0.5206, 0.6892], ["Ti", 0.6171, 0.2358, 0.8366], ["N", 0.3284, 0.1614, 0.6435], ["O", 0.643, 0.1433, 0.9168], ["Ga", 0.0316, 0.3476, 0.6622], ["O", 0.4924, 0.5138, 0.964], ["O", 0.0708, 0.1151, 0.7453], ["O", 0.8334, 0.0305, 0.7943], ["O", 0.0399, 0.4901, 0.8568], ["O", 0.8232, 0.6895, 0.6429], ["Ti", 0.4492, 0.9821, 0.7616], ["O", 0.3399, 0.025, 0.9187], ["Ti", 0.009, 0.189, 0.9422], ["Ti", 0.4905, 0.3579, 0.7133], ["O", 0.8231, 0.6892, 0.7996], ["O", 0.0767, 0.625, 0.7931], ["O", 0.4794, 0.8293, 0.9189], ["O", 0.6139, 0.1169, 0.7468], ["O", 0.6189, 0.526, 0.6968], ["Ti", 0.9307, 0.5437, 0.7199], ["N", 0.6992, 0.3849, 0.8653], ["O", 0.1307, 0.9909, 0.6925], ["O", 0.568, 0.5467, 0.8624], ["O", 0.2932, 0.2843, 0.704], ["N", 0.9944, 0.1935, 0.6909], ["Ti", 0.1196, 0.5015, 0.7747], ["O", 0.4895, 0.6951, 0.6925], ["O", 0.8544, 0.6665, 0.9644], ["N", 0.1717, 0.3245, 0.643], ["O", 0.8265, 0.5472, 0.7523], ["O", 0.3335, 0.1828, 0.9637], ["N", 0.5181, 0.5112, 0.8016], ["Ga", 0.3544, 0.435, 0.7778], ["Ti", 0.982, 0.8338, 0.6701], ["Ti", 0.6676, 0.4918, 0.7839], ["O", 0.1346, 0.8115, 0.6417], ["Ga", 0.9751, 0.7035, 0.7774], ["O", 0.0007, 0.6802, 0.6886], ["Ti", 0.1515, 0.0, 0.7344], ["Ga", 0.1921, 0.1842, 0.6651], ["O", 0.8285, 0.8431, 0.6869], ["Ti", 0.4682, 0.5836, 0.8347], ["Ga", 0.6836, 0.1804, 0.7102]]}, "structure_after_r2scan": {"lattice_angstrom": [[9.228, 5.328, 0.0], [-9.228, 5.328, 0.0], [0.0, 0.0, 45.263]], "sites_fractional": [["Si", 0.0007, 0.4976, 0.6053], ["Si", 0.1618, 0.8298, 0.6051], ["Si", 0.9999, 0.9978, 0.6057], ["Si", 0.168, 0.3334, 0.6057], ["Si", 0.3325, 0.6684, 0.6045], ["Si", 0.3309, 0.1652, 0.6059], ["Si", 0.5014, 0.5018, 0.6051], ["Si", 0.665, 0.8327, 0.606], ["Si", 0.4992, 0.9982, 0.6051], ["Si", 0.6663, 0.3318, 0.606], ["Si", 0.8299, 0.6665, 0.6062], ["Si", 0.8358, 0.1662, 0.6057], ["C", 0.1648, 0.6655, 0.5911], ["C", 0.3316, 0.9975, 0.5921], ["C", 0.1654, 0.1649, 0.5917], ["C", 0.3344, 0.5017, 0.5918], ["C", 0.5002, 0.8337, 0.5914], ["C", 0.4996, 0.3332, 0.5919], ["C", 0.6667, 0.6678, 0.5913], ["C", 0.8333, 0.9986, 0.5922], ["C", 0.6674, 0.1651, 0.5919], ["C", 0.8335, 0.5004, 0.593], ["C", 0.9975, 0.8315, 0.5916], ["C", 0.9999, 0.3325, 0.5913], ["Si", 0.1661, 0.6663, 0.5497], ["Si", 0.3329, 0.9994, 0.5501], ["Si", 0.1664, 0.1661, 0.5501], ["Si", 0.3336, 0.5003, 0.55], ["Si", 0.5003, 0.8335, 0.5497], ["Si", 0.4998, 0.3334, 0.5502], ["Si", 0.6668, 0.6671, 0.5498], ["Si", 0.8333, 0.9996, 0.5501], ["Si", 0.6669, 0.1663, 0.5501], ["Si", 0.8332, 0.5001, 0.5504], ["Si", 0.9993, 0.8329, 0.5499], ["Si", 0.9998, 0.333, 0.5499], ["C", 0.1667, 0.5, 0.536], ["C", 0.3333, 0.8333, 0.536], ["C", 0.1667, 1.0, 0.536], ["C", 0.3333, 0.3333, 0.536], ["C", 0.5, 0.6667, 0.536], ["C", 0.5, 0.1667, 0.536], ["C", 0.6667, 0.5, 0.536], ["C", 0.8333, 0.8333, 0.536], ["C", 0.6667, 1.0, 0.536], ["C", 0.8333, 0.3333, 0.536], ["C", 0.0, 0.6667, 0.536], ["C", 0.0, 0.1667, 0.536], ["Si", 0.1667, 0.5, 0.4942], ["Si", 0.3333, 0.8333, 0.4942], ["Si", 0.1667, 1.0, 0.4942], ["Si", 0.3333, 0.3333, 0.4942], ["Si", 0.5, 0.6667, 0.4942], ["Si", 0.5, 0.1667, 0.4942], ["Si", 0.6667, 0.5, 0.4942], ["Si", 0.8333, 0.8333, 0.4942], ["Si", 0.6667, 1.0, 0.4942], ["Si", 0.8333, 0.3333, 0.4942], ["Si", 0.0, 0.6667, 0.4942], ["Si", 0.0, 0.1667, 0.4942], ["C", 0.1667, 0.6667, 0.4803], ["C", 0.3333, 0.0, 0.4803], ["C", 0.1667, 0.1667, 0.4803], ["C", 0.3333, 0.5, 0.4803], ["C", 0.5, 0.8333, 0.4803], ["C", 0.5, 0.3333, 0.4803], ["C", 0.6667, 0.6667, 0.4803], ["C", 0.8333, 0.0, 0.4803], ["C", 0.6667, 0.1667, 0.4803], ["C", 0.8333, 0.5, 0.4803], ["C", 0.0, 0.8333, 0.4803], ["C", 0.0, 0.3333, 0.4803], ["Si", 0.1667, 0.6667, 0.4386], ["Si", 0.3333, 0.0, 0.4386], ["Si", 0.1667, 0.1667, 0.4386], ["Si", 0.3333, 0.5, 0.4386], ["Si", 0.5, 0.8333, 0.4386], ["Si", 0.5, 0.3333, 0.4386], ["Si", 0.6667, 0.6667, 0.4386], ["Si", 0.8333, 0.0, 0.4386], ["Si", 0.6667, 0.1667, 0.4386], ["Si", 0.8333, 0.5, 0.4386], ["Si", 0.0, 0.8333, 0.4386], ["Si", 0.0, 0.3333, 0.4386], ["C", 1.0, 0.5, 0.4248], ["C", 0.1667, 0.8333, 0.4248], ["C", 0.0, 0.0, 0.4248], ["C", 0.1667, 0.3333, 0.4248], ["C", 0.3333, 0.6667, 0.4248], ["C", 0.3333, 0.1667, 0.4248], ["C", 0.5, 0.5, 0.4248], ["C", 0.6667, 0.8333, 0.4248], ["C", 0.5, 1.0, 0.4248], ["C", 0.6667, 0.3333, 0.4248], ["C", 0.8333, 0.6667, 0.4248], ["C", 0.8333, 0.1667, 0.4248], ["Si", 1.0, 0.5, 0.3829], ["Si", 0.1667, 0.8333, 0.3829], ["Si", 0.0, 0.0, 0.3829], ["Si", 0.1667, 0.3333, 0.3829], ["Si", 0.3333, 0.6667, 0.3829], ["Si", 0.3333, 0.1667, 0.3829], ["Si", 0.5, 0.5, 0.3829], ["Si", 0.6667, 0.8333, 0.3829], ["Si", 0.5, 1.0, 0.3829], ["Si", 0.6667, 0.3333, 0.3829], ["Si", 0.8333, 0.6667, 0.3829], ["Si", 0.8333, 0.1667, 0.3829], ["C", 0.1667, 0.6667, 0.369], ["C", 0.3333, 0.0, 0.369], ["C", 0.1667, 0.1667, 0.369], ["C", 0.3333, 0.5, 0.369], ["C", 0.5, 0.8333, 0.369], ["C", 0.5, 0.3333, 0.369], ["C", 0.6667, 0.6667, 0.369], ["C", 0.8333, 0.0, 0.369], ["C", 0.6667, 0.1667, 0.369], ["C", 0.8333, 0.5, 0.369], ["C", 0.0, 0.8333, 0.369], ["C", 0.0, 0.3333, 0.369], ["H", 0.1667, 0.6667, 0.3454], ["H", 0.3333, 0.0, 0.3454], ["H", 0.1667, 0.1667, 0.3454], ["H", 0.3333, 0.5, 0.3454], ["H", 0.5, 0.8333, 0.3454], ["H", 0.5, 0.3333, 0.3454], ["H", 0.6667, 0.6667, 0.3454], ["H", 0.8333, 0.0, 0.3454], ["H", 0.6667, 0.1667, 0.3454], ["H", 0.8333, 0.5, 0.3454], ["H", 0.0, 0.8333, 0.3454], ["H", 0.0, 0.3333, 0.3454], ["Si", 0.9998, 0.5008, 0.9998], ["Si", 0.1672, 0.8342, 0.9985], ["Si", 0.0025, 0.0017, 0.0001], ["Si", 0.1664, 0.3332, 0.0018], ["Si", 0.3315, 0.6649, 0.0002], ["Si", 0.3339, 0.1691, 0.0009], ["Si", 0.5007, 0.5029, 0.0005], ["Si", 0.6663, 0.8335, 0.9988], ["Si", 0.5001, 0.0, 0.0], ["Si", 0.6637, 0.33, 0.9993], ["Si", 0.8354, 0.6659, 1.0], ["Si", 0.8337, 0.1654, 0.0005], ["C", 0.1664, 0.6674, 0.0135], ["C", 0.3338, 0.0013, 0.0132], ["C", 0.1674, 0.1666, 0.0147], ["C", 0.3337, 0.5008, 0.0145], ["C", 0.4988, 0.8326, 0.0134], ["C", 0.5003, 0.3354, 0.0138], ["C", 0.6686, 0.668, 0.0131], ["C", 0.834, 0.9991, 0.0134], ["C", 0.6674, 0.1656, 0.0137], ["C", 0.8317, 0.4972, 0.0133], ["C", 0.0013, 0.8346, 0.0134], ["C", 0.9987, 0.3339, 0.0139], ["Si", 0.1666, 0.667, 0.0553], ["Si", 0.3331, 0.9998, 0.0553], ["Si", 0.1668, 0.1664, 0.056], ["Si", 0.3334, 0.5002, 0.0559], ["Si", 0.4996, 0.8331, 0.0553], ["Si", 0.5001, 0.3338, 0.0556], ["Si", 0.6671, 0.6671, 0.0553], ["Si", 0.8332, 0.9993, 0.0554], ["Si", 0.6669, 0.1664, 0.0555], ["Si", 0.8328, 0.499, 0.0553], ["Si", 0.0004, 0.8338, 0.0553], ["Si", 0.9993, 0.3335, 0.0557], ["C", 0.1667, 0.5, 0.0694], ["C", 0.3333, 0.8333, 0.0694], ["C", 0.1667, 1.0, 0.0694], ["C", 0.3333, 0.3333, 0.0694], ["C", 0.5, 0.6667, 0.0694], ["C", 0.5, 0.1667, 0.0694], ["C", 0.6667, 0.5, 0.0694], ["C", 0.8333, 0.8333, 0.0694], ["C", 0.6667, 1.0, 0.0694], ["C", 0.8333, 0.3333, 0.0694], ["C", 0.0, 0.6667, 0.0694], ["C", 0.0, 0.1667, 0.0694], ["Si", 0.1667, 0.5, 0.1113], ["Si", 0.3333, 0.8333, 0.1113], ["Si", 0.1667, 1.0, 0.1113], ["Si", 0.3333, 0.3333, 0.1113], ["Si", 0.5, 0.6667, 0.1113], ["Si", 0.5, 0.1667, 0.1113], ["Si", 0.6667, 0.5, 0.1113], ["Si", 0.8333, 0.8333, 0.1113], ["Si", 0.6667, 1.0, 0.1113], ["Si", 0.8333, 0.3333, 0.1113], ["Si", 0.0, 0.6667, 0.1113], ["Si", 0.0, 0.1667, 0.1113], ["C", 0.1667, 0.6667, 0.1252], ["C", 0.3333, 0.0, 0.1252], ["C", 0.1667, 0.1667, 0.1252], ["C", 0.3333, 0.5, 0.1252], ["C", 0.5, 0.8333, 0.1252], ["C", 0.5, 0.3333, 0.1252], ["C", 0.6667, 0.6667, 0.1252], ["C", 0.8333, 0.0, 0.1252], ["C", 0.6667, 0.1667, 0.1252], ["C", 0.8333, 0.5, 0.1252], ["C", 0.0, 0.8333, 0.1252], ["C", 0.0, 0.3333, 0.1252], ["Si", 0.1667, 0.6667, 0.1669], ["Si", 0.3333, 0.0, 0.1669], ["Si", 0.1667, 0.1667, 0.1669], ["Si", 0.3333, 0.5, 0.1669], ["Si", 0.5, 0.8333, 0.1669], ["Si", 0.5, 0.3333, 0.1669], ["Si", 0.6667, 0.6667, 0.1669], ["Si", 0.8333, 0.0, 0.1669], ["Si", 0.6667, 0.1667, 0.1669], ["Si", 0.8333, 0.5, 0.1669], ["Si", 0.0, 0.8333, 0.1669], ["Si", 0.0, 0.3333, 0.1669], ["C", 1.0, 0.5, 0.1807], ["C", 0.1667, 0.8333, 0.1807], ["C", 0.0, 0.0, 0.1807], ["C", 0.1667, 0.3333, 0.1807], ["C", 0.3333, 0.6667, 0.1807], ["C", 0.3333, 0.1667, 0.1807], ["C", 0.5, 0.5, 0.1807], ["C", 0.6667, 0.8333, 0.1807], ["C", 0.5, 1.0, 0.1807], ["C", 0.6667, 0.3333, 0.1807], ["C", 0.8333, 0.6667, 0.1807], ["C", 0.8333, 0.1667, 0.1807], ["Si", 1.0, 0.5, 0.2225], ["Si", 0.1667, 0.8333, 0.2225], ["Si", 0.0, 0.0, 0.2225], ["Si", 0.1667, 0.3333, 0.2225], ["Si", 0.3333, 0.6667, 0.2225], ["Si", 0.3333, 0.1667, 0.2225], ["Si", 0.5, 0.5, 0.2225], ["Si", 0.6667, 0.8333, 0.2225], ["Si", 0.5, 1.0, 0.2225], ["Si", 0.6667, 0.3333, 0.2225], ["Si", 0.8333, 0.6667, 0.2225], ["Si", 0.8333, 0.1667, 0.2225], ["C", 0.1667, 0.6667, 0.2364], ["C", 0.3333, 0.0, 0.2364], ["C", 0.1667, 0.1667, 0.2364], ["C", 0.3333, 0.5, 0.2364], ["C", 0.5, 0.8333, 0.2364], ["C", 0.5, 0.3333, 0.2364], ["C", 0.6667, 0.6667, 0.2364], ["C", 0.8333, 0.0, 0.2364], ["C", 0.6667, 0.1667, 0.2364], ["C", 0.8333, 0.5, 0.2364], ["C", 0.0, 0.8333, 0.2364], ["C", 0.0, 0.3333, 0.2364], ["H", 0.1667, 0.6667, 0.2601], ["H", 0.3333, 0.0, 0.2601], ["H", 0.1667, 0.1667, 0.2601], ["H", 0.3333, 0.5, 0.2601], ["H", 0.5, 0.8333, 0.2601], ["H", 0.5, 0.3333, 0.2601], ["H", 0.6667, 0.6667, 0.2601], ["H", 0.8333, 0.0, 0.2601], ["H", 0.6667, 0.1667, 0.2601], ["H", 0.8333, 0.5, 0.2601], ["H", 0.0, 0.8333, 0.2601], ["H", 0.0, 0.3333, 0.2601], ["O", 0.8527, 0.1658, 0.6422], ["Ti", 0.8385, 0.8437, 0.9005], ["O", 0.3237, 0.7958, 0.6901], ["O", 0.0174, 0.496, 0.6418], ["O", 0.0468, 0.332, 0.9135], ["N", 0.1604, 0.327, 0.964], ["O", 0.5207, 0.5246, 0.6414], ["Ti", 0.523, 0.1747, 0.9347], ["N", 0.3167, 0.0205, 0.7641], ["Ti", 0.6459, 0.6546, 0.6677], ["N", 0.8539, 0.8839, 0.8604], ["N", 0.652, 0.8306, 0.9609], ["Ga", 0.6568, 0.9881, 0.9375], ["O", 0.8594, 0.3445, 0.7012], ["N", 0.1654, 0.8357, 0.9602], ["N", 0.6736, 0.0019, 0.6896], ["O", 0.6605, 0.6755, 0.9107], ["Ti", 0.1641, 0.5138, 0.9362], ["O", 0.5623, 0.7569, 0.8311], ["Ti", 0.1863, 0.3149, 0.8889], ["Ti", 0.513, 0.8486, 0.6696], ["O", 0.5195, 0.3721, 0.7524], ["O", 0.6965, 0.3369, 0.8042], ["Ga", 0.1693, 0.9999, 0.9377], ["O", 0.177, 0.1759, 0.9172], ["Ti", 0.2784, 0.0754, 0.8025], ["Ti", 0.5194, 0.6815, 0.9358], ["O", 0.5288, 0.9586, 0.7974], ["Ti", 0.1237, 0.3906, 0.8355], ["O", 0.9536, 0.6764, 0.8538], ["N", 0.2847, 0.463, 0.7435], ["Ga", 0.8604, 0.071, 0.8657], ["O", 0.3996, 0.7803, 0.7447], ["O", 0.833, 0.0155, 0.9103], ["O", 0.3325, 0.6935, 0.6405], ["O", 0.5408, 0.2064, 0.6975], ["O", 0.4934, 0.3298, 0.9156], ["O", 0.3295, 0.4898, 0.919], ["O", 0.1034, 0.5631, 0.7388], ["O", 0.2726, 0.499, 0.8036], ["Ti", 0.3245, 0.6295, 0.7185], ["Ti", 0.1761, 0.6713, 0.6661], ["Ga", 0.3448, 0.3436, 0.9428], ["O", 0.0107, 0.5121, 0.963], ["O", 0.4975, 0.999, 0.6424], ["O", 0.3246, 0.6538, 0.9634], ["Ti", 0.6661, 0.9434, 0.8169], ["N", 0.1438, 0.6488, 0.9152], ["Ga", 0.9252, 0.8055, 0.8317], ["O", 0.2255, 0.2185, 0.7924], ["O", 0.0187, 0.0218, 0.9632], ["O", 0.8395, 0.5575, 0.9084], ["O", 0.2964, 0.4497, 0.8586], ["O", 0.0088, 0.2696, 0.7517], ["Ti", 0.127, 0.2525, 0.7224], ["Ti", 0.0119, 0.142, 0.7819], ["O", 0.9967, 0.9848, 0.6427], ["O", 0.0036, 0.8485, 0.9159], ["Ti", 0.918, 0.5224, 0.8728], ["Ti", 0.8314, 0.0063, 0.6707], ["O", 0.0341, 0.7904, 0.7485], ["Ga", 0.4965, 0.1682, 0.6574], ["O", 0.6439, 0.3082, 0.9638], ["O", 0.6604, 0.319, 0.6416], ["O", 0.5029, 0.0039, 0.9635], ["N", 0.6587, 0.8359, 0.6448], ["O", 0.1, 0.9344, 0.8129], ["N", 0.0557, 0.2159, 0.8601], ["Ga", 0.3115, 0.8321, 0.9314], ["O", 0.4322, 0.1385, 0.8289], ["Ti", 0.6397, 0.4702, 0.892], ["O", 0.0118, 0.2942, 0.8024], ["Ti", 0.988, 0.6703, 0.9376], ["O", 0.8424, 0.1552, 0.9635], ["N", 0.7145, 0.0911, 0.8448], ["O", 0.1629, 0.5167, 0.6885], ["Ti", 0.6311, 0.2222, 0.8376], ["N", 0.3295, 0.1587, 0.6437], ["O", 0.6433, 0.1342, 0.9169], ["Ga", 0.0206, 0.3386, 0.6637], ["O", 0.4924, 0.509, 0.9639], ["O", 0.0801, 0.0838, 0.7454], ["O", 0.8441, 0.997, 0.7955], ["O", 0.0384, 0.4662, 0.8563], ["O", 0.82, 0.6785, 0.6429], ["Ti", 0.4645, 0.9629, 0.7607], ["O", 0.34, 0.0157, 0.9188], ["Ti", 0.0088, 0.1827, 0.9425], ["Ti", 0.5019, 0.3491, 0.7128], ["O", 0.8325, 0.6618, 0.7999], ["O", 0.0722, 0.5763, 0.794], ["O", 0.4772, 0.8186, 0.9187], ["O", 0.6242, 0.1054, 0.7453], ["O", 0.6267, 0.518, 0.6966], ["Ti", 0.941, 0.5233, 0.7183], ["N", 0.7122, 0.3733, 0.8666], ["O", 0.1382, 0.956, 0.6956], ["O", 0.5722, 0.5282, 0.8619], ["O", 0.3081, 0.2777, 0.7025], ["N", 0.0111, 0.1787, 0.69], ["Ti", 0.1259, 0.4645, 0.7733], ["O", 0.4919, 0.6826, 0.6921], ["O", 0.8531, 0.6627, 0.9644], ["N", 0.1705, 0.3344, 0.6428], ["O", 0.8269, 0.5113, 0.7508], ["O", 0.3341, 0.1762, 0.9637], ["N", 0.5258, 0.4901, 0.8018], ["Ga", 0.3693, 0.4118, 0.7755], ["Ti", 0.9945, 0.8297, 0.6702], ["Ti", 0.6755, 0.472, 0.7848], ["O", 0.1352, 0.8072, 0.6416], ["Ga", 0.9754, 0.6555, 0.7774], ["O", 0.0021, 0.6649, 0.6886], ["Ti", 0.1568, 0.963, 0.7364], ["Ga", 0.214, 0.2136, 0.6635], ["O", 0.8354, 0.8345, 0.6868], ["Ti", 0.4706, 0.5632, 0.8341], ["Ga", 0.6943, 0.1683, 0.7086]]}, "definitions": "The barrier for holes is the channel's valence edge less the insulator's, and that for electrons is the insulator's conduction edge less the channel's. By our own rule, the glass's valence edge passes over one filled level for every 20 anions, which in oxides usually puts it 0.2 to 0.7 eV under the highest, and with nitrogen can put it further. Its conduction edge passes over up to as many empty levels that are spread over fewer than ten atoms.", "run_times": ["r²SCAN and HSE06 on the channel's crystal (8 atoms): 8 s on 16 vCPUs (Intel Xeon).", "melt, quench and vibrations of the glass with PET-MAD, 6 runs (110 atoms): 1,100 to 2,588 s each on 4 vCPUs (AMD EPYC, Intel Xeon).", "r²SCAN relaxation of the glass in the DFT code, 6 runs (110 atoms): 147 to 599 s each on 16 vCPUs (Intel Xeon).", "levels of the glass in the DFT code, once with HSE06 and twice with dielectric-dependent PBE0, 6 runs (110 atoms): 507 to 855 s each on 16 vCPUs (Intel Xeon).", "melt and quench of the insulator on the channel with PET-MAD, 10 runs (286 atoms): 1,445 to 2,382 s each on 16 vCPUs (AMD EPYC).", "r²SCAN relaxation of the stack in the DFT code, 10 runs (382 atoms): 236 to 511 s each on 16 vCPUs (Intel Xeon)."]}